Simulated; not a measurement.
{"formula": "CaN", "space_group": "C2/m", "property": "surface energy and band edges", "of": {"face": "(3 1 -1)", "termination": "Ca, with CaN2 at 0.17 Å beneath it as cut"}, "method": {"name": "r²SCAN on a slab, with HSE06 for the band edges that are marked so", "program": "dft", "known_error": "Magnets with a gap are untested, and on ten faces of other crystals ionisation energies were on average 0.8 eV too low in r²SCAN and 0.4 eV off in HSE06, and up to 1.7 and 1.1 too low."}, "notes": ["The slab was started in the crystal's magnetic order, and no other was tried at the face.", "The cut breaks 14.5 Ca–N (2.37 to 2.78 Å) bonds per nm², for the two new faces together.", "The slab's atoms weren't shaken in DFT, so any distortion that orders the orbitals at the face may have been missed. In our tests with a U on six faces whose ions have a choice of orbitals, shaking lowered two surface energies, by 12 and 23%.", "The slab is bare and stoichiometric. A learned potential (PET-OMat) chose its cut and starting positions, from which r²SCAN relaxed it, with its middle held. A reconstruction may have been missed.", "The remaining notes are on the crystal's structure and ground state.", "r²SCAN can choose the wrong magnetic order, or give one to a crystal that really has none."], "caution": "The crystal's structure or ground state is in some doubt; see the notes after the results.", "values": {"surface_energy_J_per_m2": 0.65, "ionisation_energy_eV": 2.67, "electron_affinity_eV": 2.03, "ionisation_energy_hse06_eV": 3.04, "electron_affinity_hse06_eV": 1.76, "gap_at_face_eV": 0.64, "tensile_surface_stress_averaged_over_directions_N_per_m": 1.2, "outer_atoms_move_out_from_slab_middle_A": {"Ca": 0.13}}, "structure": {"cell": {"a": 12.659, "b": 3.552, "c": 6.264, "beta": 94.73}, "sites": [["Ca", "4i", 0.1455, 0, 0.4135], ["Ca", "4i", 0.3414, 0, 0.1143], ["N", "4i", 0.2589, 0, 0.7522], ["N", "4i", 0.4761, 0, 0.4093]], "relaxed_in": "r²SCAN", "starting_structure": "a guess, made by putting other elements into another crystal's structure, and relaxing or resizing it with learned potentials", "slab": {"atoms": 64, "thickness_A": 20.3, "surface_cell": {"a": 7.2, "b": 8.27, "gamma": 68.1}}}, "ground_state": {"method": "r²SCAN", "program": "dft", "energy_above_hull_meV_per_atom": 0, "magnetic_order": "antiferromagnetic"}, "notes_on_the_results": {"notes": ["The remaining notes are on the crystal's structure and ground state.", "Where a spin is spread over several atoms, as here, the gap in r²SCAN was typically about half of HSE06's in our tests."]}, "run_times": {"this_property": ["The learned potential PET-OMat, first guess at the structure, which DFT may not use (16 atoms): 8 s on 4 vCPUs (Intel Xeon).", "The learned potential PET-OMat, screening and relaxations of candidate slabs, 3 runs (at most 96 atoms): from 59 s (1 face) to 6.1 min (14 faces) on 16 vCPUs (AMD EPYC), summing to 8.4 min.", "r²SCAN single point, 18 runs (spin-polarised): from 11 s (16 atoms, 96 k-points) to 13 min (48 atoms, 64 k-points, cell with vacuum) on 16 vCPUs (AMD EPYC), summing to 46 min.", "r²SCAN relaxation in a fixed cell, 10 runs (spin-polarised, cell with vacuum): from 40 s (32 atoms, 16 k-points, 6 steps) to 7.9 min (48 atoms, 30 k-points, 7 steps) on 16 vCPUs (AMD EPYC), summing to 31 min.", "HSE06 single point with band energies (16 atoms, 36 k-points, bands at 6 k-points, spin-polarised): 32 s on 16 vCPUs (AMD EPYC).", "r²SCAN single point with band energies, 4 runs (spin-polarised): from 8 s (16 atoms, 36 k-points, bands at 1 k-point) to 3.3 min (64 atoms, 16 k-points, bands at 20 k-points, cell with vacuum) on 16 vCPUs (AMD EPYC), summing to 4.8 min.", "HSE06 single point, 4 runs (spin-polarised, cell with vacuum): from 1.9 min to 3.3 min (both of those: 32 atoms, 9 k-points) on 16 vCPUs (AMD EPYC), summing to 11 min.", "Together these used 27 vCPU-hours.", "These runs were for 4 cuts of its faces together."]}}